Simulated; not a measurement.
{"formula": "Pd3Pb2Se2", "space_group": "R-3m", "property": "orbital make-up of the electronic states", "method": {"name": "r²SCAN, with Löwdin's projections of the states", "program": "our DFT code", "known_error": "In our tests on 61 crystals, our DFT code and VASP agreed within 0.05 eV on a centre and 1 point on a share nine times in ten, but another choice of orbitals often changes a share by 10 to 60% of itself, and typically moves a centre by 0.1 eV, or by 0.3 for an early metal's d and 0.7 for a metal's p."}, "notes": ["Our DFT code projects the states on free atoms' orbitals, made orthogonal by Löwdin's method, and our own script averages over energy, so counts and shares are approximate.", "A shell's centre is the mean energy of the middle 80% of its filled states, over all its element's atoms, and its marks are the means around their 10% and 90% points. Its count includes its share of the bonds, so a formally empty shell has one too.", "Energies are from the Fermi level, and states are counted down to −12 eV, or −17 for Pb 6s, Pb 6p and Se 4p. A shell may have gaps between its marks, so its centre is a mean and needn't be a level. Weight in a distant band can pull a mark far out, and the centre too.", "Densities of states are of both spins, and are converged to about 5%, except beside narrow peaks and in dips. Those at the Fermi level are averaged over about 0.1 eV, so beside a steep edge they take in its tail.", "The rest of the states lies in shells that aren't named, such as most elements' outer s, or in no orbital, as between the atoms. Most metals' empty p shells aren't projected on, so their neighbours' counts and shares take in part of that weight.", "These states are calculated without spin–orbit coupling, which would split Pb 6p and Se 4p.", "The remaining notes are on the crystal's structure and ground state.", "A real form can lie above another if it is made at high pressure or temperature. DFT can also misrank two forms, as r²SCAN puts rutile above anatase, and hcp Co above bcc."], "caution": "The crystal's structure or ground state is in some doubt; see the notes after the results.", "values": {"filled_shells": {"Pd 4d": {"electrons_per_atom": 9.2, "centre_eV": -2.88, "lower_mark_eV": -4.7, "upper_mark_eV": -1.3}, "Pb 6s": {"electrons_per_atom": 1.8, "centre_eV": -8.19, "lower_mark_eV": -9.3, "upper_mark_eV": -1.8}, "Pb 6p": {"electrons_per_atom": 1.9, "centre_eV": -3.31, "lower_mark_eV": -6.9, "upper_mark_eV": -0.9}, "Se 4p": {"electrons_per_atom": 4.4, "centre_eV": -3.5, "lower_mark_eV": -5.8, "upper_mark_eV": -0.9}}, "states_at_the_fermi_level_per_eV_per_atom": 0.38, "mean_states_per_eV_per_atom_in_ranges_from_the_fermi_level": {"−1.5 to 0 eV": 0.62, "−0.3 to 0 eV": 0.5, "0 to 0.3 eV": 0.2, "0 to 1.5 eV": 0.28}, "shares_at_the_fermi_level_percent": {"Pd 4d": 46, "Se 4p": 28, "Pb 6p": 14, "Pb 6s": 3, "the rest": 9}, "states_at_the_fermi_level_per_eV_per_atom_of_its_element": {"Pd 4d": 0.4, "Pb 6s": 0.045, "Pb 6p": 0.19, "Se 4p": 0.37}}, "structure": {"cell": {"a": 6.002, "c": 14.629}, "sites": [["Pd", "9d", 0.5, 0, 0.5], ["Pb", "3a", 0, 0, 0], ["Pb", "3b", 0, 0, 0.5], ["Se", "6c", 0, 0, 0.2863]], "relaxed_in": "r²SCAN", "starting_structure": "a calculated one from the Materials Project"}, "ground_state": {"method": "r²SCAN", "program": "our DFT code", "energy_above_hull_meV_per_atom": 6, "magnetic_order": "none"}, "notes_on_the_results": {"notes": ["Within 1.5 eV of the Fermi level the density of states, per eV and atom and averaged over about 0.1 eV, is highest (1.26) at the lower end of that range. Within 1.5 eV of the Fermi level it is lowest (0.17) at +0.30 eV.", "The remaining notes are on the crystal's structure and ground state.", "The crystal lies 6 meV per atom above another structure of this formula, one built by analogy with a form of Pd₃Pb₂Te₂, in space group Pmmn."]}, "run_times": {"this_property": ["Our DFT code, r²SCAN single point with density of states (7 atoms, 7×7×7 k-mesh, 14×14×14 k-mesh for the density of states): 17 s on 16 vCPUs (AMD EPYC)."]}}